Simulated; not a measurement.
{"formula": "K3Bi2InS6", "space_group": "C2/m", "property": "relaxed structure and formation energy", "method": {"name": "r²SCAN+rVV10", "program": "dft"}, "notes": ["A learned potential took the relaxation's first steps, and DFT finished it. No distortion of lower symmetry was looked for, except any that an order of spins or orbitals brings, so the crystal may be unstable against one.", "The values with spin–orbit coupling rest on a further run, with no atom moved. All the others leave it out. In our tests on four compounds of Pb, formation energies lay 0.12 eV per atom below measured enthalpies on average without the coupling, and 0.03 below with it.", "The hull is built from a list of measured and predicted phases of these elements, in the same method. Most of those were relaxed by a learned potential and then loosely by DFT, which in a few left the potential's cell as it was.", "Without spin–orbit coupling, which lowers free atoms of Tl, Pb, Bi and Po, the cohesive energy is too high.", "A label such as K1 counts that element's sites, in the structure's order.", "The formation energy is relative to bcc K, rhombohedral Bi, fcc In and orthorhombic S₈.", "Our list of phases has no other structure of this formula, so none was compared.", "Without spin–orbit coupling, the gap in r²SCAN+rVV10 of a compound of Pb, Bi or Po can be far wider than the real one, as it is in PbTe and Bi₂Te₃.", "With spin–orbit coupling a gap in r²SCAN+rVV10 is usually too narrow, so it needn't be nearer the real one than the gap without."], "structure": {"cell": {"a": 7.001, "b": 12.124, "c": 7.665, "beta": 107.79}, "sites": [["K", "2a", 0, 0, 0], ["K", "4g", 0, 0.3285, 0], ["Bi", "4h", 0, 0.166, 0.5], ["In", "2d", 0, 0.5, 0.5], ["S", "4i", 0.2537, 0, 0.7084], ["S", "8j", 0.227, 0.3419, 0.7069]], "relaxed_in": "r²SCAN+rVV10", "before_relaxation": {"source": "a calculated one from the Alexandria database", "space_group": "C2/m", "cell": {"a": 7.087, "b": 12.278, "c": 7.776, "beta": 107.75}, "sites": [["K", "2a", 0, 0, 0], ["K", "4g", 0, 0.3295, 0], ["Bi", "4h", 0, 0.1662, 0.5], ["In", "2d", 0, 0.5, 0.5], ["S", "4i", 0.252, 0, 0.7054], ["S", "8j", 0.2268, 0.3415, 0.7048]]}}, "values": {"formation_energy_eV_per_atom": -1.01, "energy_above_hull_meV_per_atom": 12, "cohesive_energy_eV_per_atom": 3.42, "band_gap_eV": 2.11, "gap_is_direct": false, "least_direct_gap_eV": 2.16, "density_g_per_cm3": 4.52, "volume_Å3_per_atom": 25.81, "magnetic_order": "none", "formation_energy_with_spin_orbit_eV_per_atom": -0.95, "band_gap_with_spin_orbit_eV": 1.6, "least_direct_gap_with_spin_orbit_eV": 1.64, "dimensions_of_bonding": 3, "is_polar": false, "nearest_neighbours_Å": {"In–S": 2.68, "Bi–S": 2.83, "K–S": 3.12}, "neighbours": {"K1": "6 S (4 at 3.12 and 2 at 3.25 Å) [KS₆ octahedron, angles 76 to 104°]", "K2": "6 S (2 at 3.13, 2 at 3.15 and 2 at 3.22 Å) [KS₆ octahedron, angles 75 to 102°]", "Bi": "6 S (4 at 2.83 and 2 at 2.84 Å) [BiS₆ octahedron, angles 83 to 94°]", "In": "6 S at 2.68 Å [InS₆ octahedron]", "S1": "1 In at 2.68 Å, 2 Bi at 2.83 Å and 3 K (2 at 3.15 and 1 at 3.25 Å)", "S2": "1 In at 2.68 Å, 2 Bi at 2.83 and 2.84 Å and 3 K (1 at 3.12, 1 at 3.13 and 1 at 3.22 Å)"}, "shortest_distances_of_other_pairs_Å": {"K–K": 3.98}, "lowest_mixture_of_other_formulas": [{"formula": "KBiS2", "space_group": "R-3m", "share_of_atoms": 0.667, "formation_energy_eV_per_atom": -0.952, "structure_is_from": "the Materials Project"}, {"formula": "KInS2", "space_group": "C2/c", "share_of_atoms": 0.333, "formation_energy_eV_per_atom": -1.162, "structure_is_from": "the Materials Project"}], "energy_above_that_mixture_meV_per_atom": 12}, "notes_on_the_results": {"notes": ["Through its 6 S, Bi shares edges with 3 Bi and 3 In. Through its 6 S, In shares edges with 6 Bi. That count leaves out K.", "No moments survive from a start with parallel spins.", "The band gap is indirect, from the zone-boundary point k = (0.5, 0.5, −0.5) to the zone-boundary point k = (0, 0, 0.5). The least direct gap lies at the zone-boundary point k = (0, 0, 0.5). Here k is in the reciprocal axes of the conventional cell."], "on_the_method": {"known_error": "On compounds with a large volume per atom in our tests, it missed measured formation enthalpies by 0.06 eV per atom and volumes by 1.7% on average. Its competing phases and elements may have used any of our builds. Put on one zero, their energies agreed within 0.13 meV per atom in nine of ten, but about one magnetic run in fifty ended in another state."}}, "run_times": {"relaxation_and_ground_state": ["The learned potential PET-MAD, first guess at the structure, which DFT may not use (12 atoms): 10 s on 4 vCPUs (AMD EPYC).", "r²SCAN+rVV10 single point, 2 runs (12 atoms): 8 s (3×3×3 k-mesh) and 11 s (30 k-points, spin-polarised) on 4 vCPUs (Intel Xeon).", "r²SCAN+rVV10 single point (12 atoms, 135 k-points): 4 s on 16 vCPUs (AMD EPYC).", "r²SCAN+rVV10 relaxation (12 atoms, 30 k-points, 5 steps): 10 s on 16 vCPUs (Intel Xeon).", "r²SCAN+rVV10 single point with band energies, 2 runs (12 atoms, 32 k-points): 11 s (bands at 46 k-points) and 15 s (bands at 77 k-points) on 16 vCPUs (Intel Xeon).", "r²SCAN+rVV10+SOC single point with band energies, 2 runs (12 atoms, 3×3×3 k-mesh): 5 s (with a search for the band edges over many further k-points) and 14 s (bands at 11 k-points) on 16 vCPUs.", "Together these used 18 vCPU-minutes."]}}